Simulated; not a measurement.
{"formula": "Ag4Au4Te", "space_group": "I4/mmm", "property": "orbital make-up of the electronic states", "method": {"name": "r²SCAN, with Löwdin's projections of the states", "program": "our DFT code", "known_error": "In our tests on 61 crystals, our DFT code and VASP agreed within 0.05 eV on a centre and 1 point on a share nine times in ten, but another choice of orbitals often changes a share by 10 to 60% of itself, and typically moves a centre by 0.1 eV, or by 0.3 for an early metal's d and 0.7 for a metal's p."}, "notes": ["Our DFT code projects the states on free atoms' orbitals, made orthogonal by Löwdin's method, and our own script averages over energy, so counts and shares are approximate.", "A shell's centre is the mean energy of the middle 80% of its filled states, over all its element's atoms, and its marks are the means around their 10% and 90% points. Its count includes its share of the bonds, so a formally empty shell has one too.", "Energies are from the Fermi level, and states are counted down to −12 eV, or −17 for Te 5s and Te 5p. A shell may have gaps between its marks, so its centre is a mean and needn't be a level. Weight in a distant band can pull a mark far out, and the centre too.", "Densities of states are of both spins, and are converged to about 5%, except beside narrow peaks and in dips. Those at the Fermi level are averaged over about 0.1 eV, so beside a steep edge they take in its tail.", "These states are calculated without spin–orbit coupling, which would split Au 5d and Te 5p."], "caution": "Some of these results are doubtful; see the notes after them.", "structure": {"cell": {"a": 8.923, "c": 4.192}, "sites": [["Ag", "8h", 0.3264, 0.3264, 0], ["Au", "8i", 0.3375, 0, 0], ["Te", "2a", 0, 0, 0]], "relaxed_in": "r²SCAN", "starting_structure": "a calculated one from the Alexandria database"}, "values": {"filled_shells": {"Ag 4d": {"electrons_per_atom": 9.9, "centre_eV": -4.67, "lower_mark_eV": -6.1, "upper_mark_eV": -3.1}, "Au 5d": {"electrons_per_atom": 9.8, "centre_eV": -4.28, "lower_mark_eV": -6.1, "upper_mark_eV": -2.6}, "Te 5s": {"electrons_per_atom": 1.9, "centre_eV": -11.93, "lower_mark_eV": -12.8, "upper_mark_eV": -3.9}, "Te 5p": {"electrons_per_atom": 4.5, "centre_eV": -4.09, "lower_mark_eV": -6.9, "upper_mark_eV": -0.8}}, "states_at_the_fermi_level_per_eV_per_atom": 0.31, "mean_states_per_eV_per_atom_in_ranges_from_the_fermi_level": {"−1.5 to 0 eV": 0.3, "−0.3 to 0 eV": 0.28, "0 to 0.3 eV": 0.28, "0 to 1.5 eV": 0.24}, "shares_at_the_fermi_level_percent": {"Te 5p": 16, "Au 5d": 13, "Ag 4d": 7, "Te 5s": 1, "the rest": 63}, "states_at_the_fermi_level_per_eV_per_atom_of_its_element": {"Ag 4d": 0.045, "Au 5d": 0.088, "Te 5s": 0.029, "Te 5p": 0.44}}, "ground_state": {"method": "r²SCAN", "program": "our DFT code", "energy_above_hull_meV_per_atom": 92, "magnetic_order": "none"}, "notes_on_the_results": {"notes": ["Within 1.5 eV of the Fermi level the density of states, per eV and atom and averaged over about 0.1 eV, is highest (0.35) at −1.35 eV. Within 1.5 eV of the Fermi level it is lowest (0.17) at +1.30 eV.", "The rest of the states lies in shells that aren't named, such as most elements' outer s, or in no orbital, as between the atoms. At the Fermi level it is so large that the named shells are a poor description. Most metals' empty p shells aren't projected on, so their neighbours' counts and shares take in part of that weight."]}, "run_times": {"this_property": ["Our DFT code, r²SCAN single point with density of states (9 atoms, 9×9×9 k-mesh, 17×17×17 k-mesh for the density of states): 66 s on 16 vCPUs (Intel Xeon)."]}}